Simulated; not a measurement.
{"formula": "Sc5Mg2Rh2Ag", "space_group": "P4/mbm", "property": "electric field gradients and quadrupole couplings", "method": {"name": "r²SCAN", "program": "dft", "known_error": "In our tests on 74 crystals, 83 quadrupole couplings of various elements lay typically 10% from the measured ones, and within 25% four times in five, though small ones can be far off."}, "notes": ["The gradients are for atoms at rest. Vzz is the tensor's principal value of largest size. A coupling is the size of eQVzz/h, for the isotope's tabulated quadrupole moment Q (Stone, IAEA, INDC(NDS)-0833, 2021). A site's number counts its element's sites in the structure's order."], "caution": "Some of these results are doubtful; see the notes after them.", "values": {"sites": {"Sc1": {"Vzz_1e21_V_per_m2": 4.57, "asymmetry": 0.33, "Vzz_axis": "at right angles to c", "isotope": "45Sc", "quadrupole_coupling_size_MHz": 24.3, "highest_NQR_line_MHz": 5.16}, "Sc2": {"Vzz_1e21_V_per_m2": 3.18, "asymmetry": 0.01, "Vzz_axis": "at right angles to c", "isotope": "45Sc", "quadrupole_coupling_size_MHz": 16.9, "highest_NQR_line_MHz": 3.62}, "Mg": {"Vzz_1e21_V_per_m2": -0.49, "asymmetry": 0.01, "isotope": "25Mg", "quadrupole_coupling_size_MHz": 2.34, "highest_NQR_line_MHz": 0.702}, "Rh": {"Vzz_1e21_V_per_m2": 8.43, "asymmetry": 0.82}, "Ag": {"Vzz_1e21_V_per_m2": null}}}, "structure": {"cell": {"a": 11.096, "c": 3.44}, "sites": [["Sc", "2c", 0, 0.5, 0.5], ["Sc", "8j", 0.0718, 0.2045, 0.5], ["Mg", "4g", 0.1751, 0.6751, 0], ["Rh", "4g", 0.3701, 0.8701, 0], ["Ag", "2a", 0, 0, 0]], "relaxed_in": "r²SCAN", "starting_structure": "a calculated one from the Alexandria database"}, "ground_state": {"method": "r²SCAN", "program": "dft", "energy_above_hull_meV_per_atom": 45, "magnetic_order": "none"}, "notes_on_the_results": {"notes": ["In 10²¹ V/m², Vzz comes out as −1.33 (asymmetry 0.00) at Ag. That isn't given as a value, since it changes much with the k-points.", "At Mg and Rh, a coarser mesh of k-points may change the gradient by up to a quarter, or by 0.04 × 10²¹ V/m² where it is small.", "Where the asymmetry is near 1, Vzz's sign and axis say little."]}, "run_times": {"this_property": ["r²SCAN single point with electric field gradients, 2 runs (20 atoms): 18 s (224 k-points) and 43 s (416 k-points) on 16 vCPUs (Intel Xeon)."]}}